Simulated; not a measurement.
{"formula": "BaSe", "space_group": "Fm-3m", "property": "the elastic constants, and the bulk, shear and Young's moduli, in a hybrid", "method": {"name": "small strains in a hybrid, starting from the crystal as relaxed in B3LYP", "program": "dft", "run_in": "B3LYP", "as_run": ["The DFT code strained the relaxed crystal in B3LYP. Its stresses are corrected for a coarse k-mesh by runs of r²SCAN."], "in_general": "The crystal is strained slightly along each independent direction, in the hybrid that relaxed it and its own magnetic order. Each cell's atoms are relaxed on a coarse k-mesh, and r²SCAN's change of stress on a fine one corrects for that, except in a magnetic or correlated insulator, or where a strain nearly closes r²SCAN's gap. The moduli are Hill's means at 0 K. The DFT code relaxes the crystal and each strained cell's atoms, and gives the stresses. Our own scripts combine them and fit the constants."}, "notes": ["The DFT code strained the relaxed crystal in B3LYP. Its stresses are corrected for a coarse k-mesh by runs of r²SCAN."], "values": {"bulk_modulus_in_GPa": 35, "shear_modulus_in_GPa": 22, "Young's_modulus_in_GPa": 54}, "structure": {"cell": {"a": 6.734}, "sites": [["Ba", "4a", 0, 0, 0], ["Se", "4b", 0.5, 0.5, 0.5]], "relaxed_in": "B3LYP", "starting_structure": "a measured one from the Crystallography Open Database"}, "notes_on_the_results": {"notes": ["Elastic constants in GPa (atoms relaxed under strains of about 1%): C₁₁ = 75.5, C₁₂ = 14.5, C₄₄ = 17.2.", "A polycrystal, by Hill's mean: bulk modulus 34.9 GPa, shear modulus 21.7 GPa, Young's modulus 53.8 GPa, Poisson's ratio 0.24.", "Held at the hybrid's lattice and not its own, and with its atoms relaxed, r²SCAN gives a bulk modulus of 32.5 GPa and a shear modulus of 21.3 GPa."]}, "run_times": {"this_calculation": ["r²SCAN relaxation in a fixed cell for the elastic constants, 3 runs (2 atoms, 6×6×6 k-mesh, 1 step): 4 to 7 s each on 4 vCPUs (AMD EPYC), summing to 17 s.", "B3LYP relaxation in a fixed cell for the elastic constants, 2 runs (2 atoms, 4×4×4 k-mesh, 1 step): 6 to 10 s each on 16 vCPUs (AMD EPYC).", "r²SCAN single point for the elastic constants, 4 runs (2 atoms): from 2 s (4×4×4 k-mesh) to 4 s (6×6×6 k-mesh) on 4 vCPUs (AMD EPYC), summing to 13 s.", "Together these used 6.3 vCPU-minutes."]}}